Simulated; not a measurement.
{"formula": "CuAsS2", "space_group": "Pnma", "property": "Seebeck coefficient against doping and temperature", "of": {"carriers": "electrons"}, "method": {"name": "Boltzmann equation at a constant relaxation time, on r²SCAN's bands with spin–orbit coupling and without rVV10", "program": "The DFT code and BoltzTraP2 26.3.1", "known_error": "In our tests on 18 doped crystals with gaps under 1 eV in r²SCAN, it missed 76 measured coefficients by 24 μV/K in the median, and nine in ten by under 100. Our checks add no k-points between the lines that a note describes, so a value can occasionally be off by several times what they show, above all where many bands cross near an edge, as in a supercell."}, "notes": ["The undoped values hang on the gap, and the coefficient above all on the assumption that electrons and holes have the same relaxation time. At 300 K they hold only for a perfect crystal, since a real one's defects can outnumber so few carriers.", "Each mass is that of one parabolic band with as many electrons and the same conductivity or Seebeck coefficient. Those are of the electrons alone, and count the undoped crystal's own among them.", "While one sign of carrier conducts, the coefficient depends on how the relaxation time changes with energy, and not on its length. The second set of values has scattering in proportion to the density of states, which in doped crystals missed measurements by more, nearly always falling short, and sometimes had the wrong sign.", "The highest power factor is sought among the dopings of 10¹⁷ to 10²¹ per cm³ that give the coefficient the carriers' own sign, and leave the Fermi level within 0.5 eV of the gap.", "Doping only moves the Fermi level in the static crystal's bands, which is crude at 10²¹ per cm³. Phonon drag and polarons are left out, and whether the crystal can be so doped or so heated isn't calculated.", "The remaining notes are on the crystal's structure and ground state.", "r²SCAN+rVV10 puts Cu's and Ag's filled d levels too high, so such a compound's gap is typically 0.6 to 1.1 eV too narrow, and can close."], "caution": "Some of these results are doubtful; see the notes after them.", "structure": {"cell": {"a": 5.885, "b": 3.595, "c": 14.305}, "sites": [["Cu", "4c", 0.2448, 0.25, 0.1765], ["As", "4c", 0.2477, 0.25, 0.9298], ["S", "4c", 0.1208, 0.25, 0.5969], ["S", "4c", 0.3635, 0.25, 0.3265]], "relaxed_in": "r²SCAN+rVV10", "starting_structure": "a calculated one from the Alexandria database"}, "values": {"net_doping_per_cm3": [1e+18, 1e+19, 1e+20, 1e+21], "seebeck_coefficient_microvolt_per_K": {"300 K": [-598, -400, -206, -31], "600 K": [-348, -437, -258, -59], "900 K": [-220, -269, -274, -80]}, "seebeck_coefficient_with_scattering_by_density_of_states_microvolt_per_K": {"300 K": [-570, -374, -196, -42], "600 K": [-334, -442, -268, -78], "900 K": [-288, -322, -293, -99]}, "seebeck_coefficient_by_axis_microvolt_per_K": {"a": {"300 K": [-590, -392, -199, -9], "600 K": [86, -360, -240, -22], "900 K": [197, 107, -208, -40]}, "b": {"300 K": [-600, -402, -208, -32], "600 K": [-411, -444, -260, -61], "900 K": [-290, -320, -279, -81]}, "c": {"300 K": [-547, -349, -148, -6], "600 K": [174, -299, -196, -4], "900 K": [272, 200, -154, null]}}, "conductivity_over_relaxation_time_1e18_per_ohm_m_s": {"300 K": [0.061, 0.61, 6.0, 52], "600 K": [0.18, 0.6, 5.6, 50], "900 K": [1.3, 1.5, 5.6, 49]}, "conductivity_over_relaxation_time_by_axis_1e18_per_ohm_m_s": {"a": {"300 K": [0.0097, 0.097, 0.93, 6.2], "600 K": [0.046, 0.092, 0.81, 5.4], "900 K": [0.37, 0.36, 0.76, 4.7]}, "b": {"300 K": [0.17, 1.7, 17, 150], "600 K": [0.47, 1.7, 16, 140], "900 K": [3.3, 4.0, 16, 140]}, "c": {"300 K": [0.0053, 0.052, 0.45, 1.3], "600 K": [0.02, 0.035, 0.28, 1.1], "900 K": [0.15, 0.14, 0.23, 1.0]}}, "undoped_seebeck_coefficient_microvolt_per_K": {"300 K": -360, "600 K": -265, "900 K": -212}, "undoped_seebeck_coefficient_with_scattering_by_density_of_states_microvolt_per_K": {"300 K": -162, "600 K": -247, "900 K": -283}, "undoped_seebeck_coefficient_by_axis_microvolt_per_K": {"a": {"300 K": 244, "600 K": 208, "900 K": 206}, "b": {"300 K": -456, "600 K": -349, "900 K": -285}, "c": {"300 K": 186, "600 K": 282, "900 K": 279}}, "undoped_conductivity_over_relaxation_time_1e18_per_ohm_m_s": {"300 K": 0.0006, "600 K": 0.16, "900 K": 1.3}, "undoped_conductivity_over_relaxation_time_by_axis_1e18_per_ohm_m_s": {"a": {"300 K": 0.00017, "600 K": 0.048, "900 K": 0.38}, "b": {"300 K": 0.0015, "600 K": 0.4, "900 K": 3.2}, "c": {"300 K": 8.3e-05, "600 K": 0.021, "900 K": 0.16}}, "undoped_carriers_of_each_sign_per_cm3": {"300 K": 6600000000000000.0, "600 K": 2e+18, "900 K": 1.8e+19}, "fermi_level_above_the_conduction_band_bottom_eV": {"300 K": [-0.12, -0.06, 0.01, 0.18], "600 K": [-0.23, -0.16, -0.04, 0.19], "900 K": [-0.23, -0.21, -0.09, 0.19]}, "conductivity_mass_in_electron_masses": {"300 K": [0.46, 0.46, 0.47, 0.54], "600 K": [0.5, 0.5, 0.5, 0.56], "900 K": [0.52, 0.52, 0.53, 0.58]}, "seebeck_mass_in_electron_masses": {"300 K": [2.3, 2.2, 2.2, 1.0], "600 K": [1.8, 1.7, 1.7, 1.0], "900 K": [1.4, 1.4, 1.4, 0.92]}, "highest_power_factor_over_relaxation_time_1e10_W_per_m_K2_s": {"300 K": 27, "600 K": 44, "900 K": 55}, "doping_at_that_power_factor_per_cm3": {"300 K": 2e+20, "600 K": 3e+20, "900 K": 3e+20}, "seebeck_coefficient_at_that_power_factor_microvolt_per_K": {"300 K": -169, "600 K": -178, "900 K": -182}, "gap_of_these_bands_eV": 0.49}, "ground_state": {"method": "r²SCAN+rVV10", "program": "dft", "energy_above_hull_meV_per_atom": 47, "magnetic_order": "none"}, "notes_on_the_results": {"notes": ["The undoped crystal's own electrons and holes change the coefficient by 10 μV/K or more up to 10¹⁹ per cm³ at 600 K and up to 10²⁰ at 900 K, and the second set's often at heavier doping and lower temperature too. Those values hang on the gap, and on giving electrons and holes the same relaxation time. r²SCAN usually makes a gap too narrow.", "The bands have a gap of 0.49 eV, against a gap of 0.50 eV without spin–orbit coupling.", "The sums count the calculated bands' states within 1.2 eV of the band edges, with BoltzTraP2's limit on the Fermi function's argument (fd._FD_XMAX) set to 60. For the second set, our script finds the mean squared velocity at each energy in bins of 0.005 meV, on up to eight randomly shifted k-meshes.", "BoltzTraP2 interpolated the bands from 1,098 k-points that symmetry leaves distinct, and misses further points near the edges by about 1 meV. The crystal's lattice planes lie up to 14.3 Å apart, so each k-point near a band edge was put on a line of 16 across the zone, at right angles to those planes. As a check, the sums were repeated with lines of half as many, and with a Fourier series that is smoother from one line to the next, each time with other random shifts. That changes the given tables of Seebeck coefficients and conductivities by 5% or less, with a coefficient's size taken as at least 86 μV/K and at most 500. Any that it changes by over 5%, or doesn't give, is null, as is an axis's coefficient wherever its conductivity is. So is any mass or power factor that rests on one, or itself changes by over 10%, or whose best doping isn't settled.", "The values without an axis are for grains of all orientations side by side. It can conduct under 5% as well along a and along c as it does at best, so the coefficient there is of little use, and a few carriers of the other sign can set it."]}, "run_times": {"this_property": ["r²SCAN single point, 2 runs (16 atoms): 16 s (30 k-points) and 33 s (140 k-points) on 4 vCPUs (AMD EPYC).", "r²SCAN single point with band energies, 2 runs (16 atoms, 84 k-points): 15 s (bands at 108 k-points) and 17 s (bands at 38 k-points) on 16 vCPUs (AMD EPYC).", "r²SCAN single point with band energies (16 atoms, 84 k-points, bands at 20 k-points): 33 s on 4 vCPUs (AMD EPYC).", "r²SCAN+SOC single point with band energies, 5 runs (16 atoms, 80 k-points): from 38 s (bands at 36 k-points) to 96 s (bands at 172 k-points) on 16 vCPUs (Intel Xeon), summing to 6.1 min.", "r²SCAN+SOC single point with band energies, 3 runs (16 atoms, 80 k-points, bands at 205 k-points): 90 s to 4.2 min each on 16 vCPUs (Intel Xeon), summing to 8.2 min.", "BoltzTraP2, band interpolation and Boltzmann transport, 3 runs (16 atoms, 13 bands): from 44 s to 52 s (both of those: 1,098 irreducible k-points) on 4 vCPUs (AMD EPYC), summing to 2.4 min.", "Together these used 4.2 vCPU-hours."]}}